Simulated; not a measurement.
{"formula": "Ag3P11", "space_group": "Cm", "property": "doping limits", "method": {"name": "r²SCAN supercells of the charged native defects, at one k-point, corrected for their size, and set against HSE06's band edges", "program": "VASP 6.6.1, with our DFT code for the band edges and the permittivity, and pydefect 0.10.1 for the correction", "known_error": "Where two crystals' limits differed by 0.75 eV or more, the one with the lower value had reached the higher measured carrier density in 26 of 26 p-type pairs, mostly against three oxides, and 36 of 47 n-type ones, and in wide gaps the limits can be too hopeful by 0.7 eV or more."}, "notes": ["A limit is the Fermi level at which the first of these native defects costs nothing, and says nothing of whether a dopant dissolves or is shallow."], "values": {"host_band_gap_eV": 1.45, "p_type_limit_above_valence_band_eV": -0.34, "n_type_limit_below_conduction_band_eV": null, "growth_for_these_limits": "the best for each doping"}, "structure": {"cell": {"a": 13.049, "b": 7.587, "c": 6.637, "beta": 118.92}, "sites": [["Ag", "2a", 0, 0, 0], ["Ag", "2a", 0.2921, 0, 0.0269], ["Ag", "2a", 0.589, 0, 0.7982], ["P", "2a", 0.0832, 0, 0.7245], ["P", "2a", 0.4917, 0, 0.0485], ["P", "2a", 0.8104, 0, 0.0399], ["P", "4b", 0.0209, 0.2443, 0.5272], ["P", "4b", 0.0802, 0.2713, 0.2622], ["P", "4b", 0.2627, 0.3507, 0.498], ["P", "4b", 0.3333, 0.2775, 0.2676]], "relaxed_in": "r²SCAN", "starting_structure": "a measured one from the Crystallography Open Database"}, "ground_state": {"method": "r²SCAN", "program": "our DFT code", "energy_above_hull_meV_per_atom": 0, "magnetic_order": "none"}, "notes_on_the_results": {"notes": ["The limits are from vacancies of Ag and P; interstitial Ag and P; the antisites Ag on P and P on Ag. Of the sites of P, only three were calculated. Net charges are in brackets, with any spin. The elements' usual charges are no guide here, so each is taken with its electrons paired at growing charges of both signs, up to one that is too great for it, and beyond 4 only as far as its ions' full charges lead. Unpaired electrons are tried where one of those states has a level for them. A listed state needn't be the defect's stable one anywhere in the gap, and at a high charge may include carriers that the host traps beside it. A defect that rebuilds its bonds in a way that wasn't calculated may cost less, which would make a limit too hopeful. The supercell has 56 atoms, and its images lie 10.1 Å apart. There, at one mean-value k-point, away from Γ, VASP relaxed 126 defect structures with PBEsol, and then, with r²SCAN, each defect's best at each charge that it held. A relaxation stops, often at its first step in the second functional, once it is predicted to gain under 4 meV more in the first or 8 meV in the second, and that gain is counted. One that runs out of steps may have up to 50 meV left. The size correction (after Kumagai and Oba) uses a static permittivity of 10.5 to 11.4 by axis.", "Aligned by the mean electrostatic potential, HSE06's valence-band top lies 0.31 eV below r²SCAN's, and its conduction-band bottom 0.16 eV above r²SCAN's, whose gap is 0.98 eV with the supercell's settings. The chemical potentials are bounded by the crystal's competing phases, calculated in our DFT code with r²SCAN at 0 K. Any lower form of its own formula is ignored.", "p-type limit: −0.34 eV, counted from the valence-band top into the gap, and so inside the band. Only with the Fermi level there would interstitial Ag (+) cost nothing. This is in the growth that favours p-type doping most, with chemical potentials, counted from the elements at 0 K, of −0.22 eV for Ag and −0.02 eV for P, in equilibrium with solid AgP₁₀ (structure by analogy). The limit depends on how stable solid AgP₁₀ really is, for which only a predicted structure was used.", "In that growth, with the Fermi level at the valence-band top, the formation energies, in the order in which the donors would pin it, are 0.34 eV for interstitial Ag (+), 1.26 eV for Ag on P (2+), 0.77 eV for the P vacancy (+), 2.06 eV for P on Ag (2+), 3.43 eV for interstitial P (3+), 3.50 eV for P on Ag (3+, spin 1/2), 2.39 eV for interstitial P (2+, spin 1/2), 1.59 eV for interstitial P (+), 1.75 eV for Ag on P (+, spin 1/2) and 1.82 eV for P on Ag (+, spin 1/2). Where a defect costs more at a greater charge, by these energies it never takes that charge with the Fermi level in the gap. Interstitial Ag (+) has 4 P at 2.62 to 2.80 Å and 1 Ag at 2.79 Å.", "n-type limit: not settled, since the whole cell rearranged around one form of the Ag vacancy (3−), which might pin first. The structures that did settle put it at 0.24 eV or more, counted from the conduction-band bottom into the gap. With the Fermi level at that value, the Ag vacancy (−) costs nothing. This is with chemical potentials, counted from the elements at 0 K, of 0.00 eV for Ag and −0.08 eV for P, in equilibrium with elemental Ag.", "In that growth, with the Fermi level at the conduction-band bottom, the formation energies, in the order in which the acceptors would pin it, are −0.24 eV for the Ag vacancy (−), 0.59 eV for the P vacancy (3−), 0.76 eV for Ag on P (3−, spin 1/2), 0.56 eV for Ag on P (2−), 1.33 eV for Ag on P (4−), 0.41 eV for interstitial Ag (−), 0.86 eV for P on Ag (2−), 1.31 eV for P on Ag (3−, spin 1/2), 1.81 eV for P on Ag (4−), 1.57 eV for the Ag vacancy (3−), 1.80 eV for interstitial P (3−), 0.74 eV for the P vacancy (−), 1.73 eV for interstitial P (2−, spin 1/2), 0.98 eV for Ag on P (−, spin 1/2), 1.39 eV for interstitial P (−) and 1.61 eV for P on Ag (−, spin 1/2). Where a defect costs more at a greater charge, by these energies it never takes that charge with the Fermi level in the gap. Around the Ag vacancy (−), its 4 nearest P (at first 2.54 to 2.61 Å away) move by under 0.05 Å on average.", "The Ag vacancy (+), the P vacancy (3+), the P vacancy (2+), interstitial Ag (3+), interstitial Ag (2+), Ag on P (4+), Ag on P (3+) and P on Ag (4+) are left out, since each doesn't hold that charge here, and takes electrons from the valence band or from distant atoms. The Ag vacancy (2−), the P vacancy (2−), interstitial Ag (3−) and interstitial Ag (2−) are left out, since each doesn't hold that charge here, and gives electrons to the conduction band or to distant atoms. Whether a defect holds a charge was tested only in PBEsol or r²SCAN, so a state that is left out might be held with the Fermi level between r²SCAN's band edge and HSE06's. The p-type limit lies beyond r²SCAN's own band edge, so such a state could pin the Fermi level sooner. A hole or an electron in a wide orbital that is made of a band's own states is taken to move with that band's edge from r²SCAN to HSE06. The formation energies above include that change, which is 0.61 eV for interstitial P (3+), 0.31 eV for interstitial P (2+, spin 1/2), 0.61 eV for P on Ag (3+, spin 1/2) and 0.31 eV for the Ag vacancy (3−).", "The remaining notes are on the crystal's structure and ground state.", "At its size, the gap in r²SCAN is typically 20 to 40% too narrow, by our tests, and can be under half the real one."]}, "run_times": {"this_property": ["Our DFT code, r²SCAN single point (14 atoms, 30 k-points): 5 s on 4 vCPUs (AMD EPYC).", "Our DFT code, HSE06 single point with band energies (14 atoms, 48 k-points, bands at 2 k-points): 5.2 min on 16 vCPUs (Intel Xeon).", "Our DFT code, r²SCAN single point with band energies (14 atoms, 75 k-points, bands at 4 k-points): 10 s on 4 vCPUs (AMD EPYC).", "Our DFT code, r²SCAN DFPT Γ-point phonons, permittivity and Born charges with their ground state (14 atoms, 75 k-points, further k-points of its own for the field's response): 99 s on 16 vCPUs (AMD EPYC).", "pydefect, finite-size charge corrections, 153 runs: 2 to 4 s each on 4 vCPUs, summing to 6.2 min.", "Its runs, timed or not, include those on the perfect crystal, and any on an element, but not those behind its hull of competing phases."]}}